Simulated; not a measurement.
{"formula": "Cd2SiO4", "space_group": "Fddd", "property": "the elastic constants, and the bulk, shear and Young's moduli", "method": {"name": "small strains, starting from the crystal as relaxed in r²SCAN+D4", "program": "our DFT code", "run_in": "r²SCAN+D4", "as_run": ["Our DFT code strained the relaxed crystal, in r²SCAN+D4."], "by_quantity": ["bulk modulus: r²SCAN+D4, Hill's mean"], "in_general": "The cell is strained slightly along each independent direction, its atoms are relaxed, and the elastic constants are read from the stresses, in the ground state's own method and magnetic order. The moduli are Hill's means for a dense polycrystal at 0 K. They say how a perfect crystal gives at first, and nothing of when it yields or breaks. Our DFT code, VASP or ABINIT gives the forces and stresses, and our own scripts fit the constants to them. Outside our DFT code they also relax the atoms, and they correct VASP's stress for its cutoff."}, "notes": ["Our DFT code strained the relaxed crystal, in r²SCAN+D4."], "structure": {"origin_choice": 2, "cell": {"a": 5.993, "b": 9.767, "c": 11.856}, "sites": [["Cd", "16f", 0.125, 0.4414, 0.125], ["Si", "8a", 0.125, 0.125, 0.125], ["O", "32h", 0.0308, 0.2705, 0.4488]], "relaxed_in": "r²SCAN+D4", "starting_structure": "a calculated one from the Materials Project"}, "values": {"bulk_modulus_in_GPa": 133, "shear_modulus_in_GPa": 46, "Young's_modulus_in_GPa": 124}, "notes_on_the_results": {"notes": ["Elastic constants in GPa (atoms relaxed under strains of about 1%, x along a and y in the plane of a and b): C₁₁ = 204, C₁₂ = 73.5, C₁₃ = 139, C₂₂ = 170, C₂₃ = 84.1, C₃₃ = 295, C₄₄ = 23.9, C₅₅ = 57.3, C₆₆ = 43.1.", "A polycrystal, by Hill's mean: bulk modulus 133 GPa, shear modulus 46.1 GPa, Young's modulus 124 GPa, Poisson's ratio 0.35.", "A scan of these strained cells with the program dftd4 found no sharp step in D4."]}, "run_times": {"this_calculation": ["Our DFT code, r²SCAN+D4 relaxation in a fixed cell for the elastic constants, 7 runs (14 atoms, 5×5×5 k-mesh): from 6 s (1 step) to 13 s (5 steps) on 16 vCPUs, summing to 63 s.", "dftd4, D4 dispersion coefficients under strain (14 atoms): 2 s on 4 vCPUs (AMD EPYC).", "Together these used 17 vCPU-minutes."]}}